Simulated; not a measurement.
{"material": "amorphous Hf₀.₇Ta₀.₃O₂.₁₅ on SiGe₃", "family": "amorphous insulators on silicon, germanium and other cubic channels", "design": {"channel": "SiGe3", "host": "Hf", "guest": "Ta", "share": 0.3, "nitrogen": 0}, "what": "one periodic stack of amorphous Hf₀.₇Ta₀.₃O₂.₁₅ and SiGe₃(001), with two interfaces", "formula": "Hf28Ta12Ge64O102Si24", "method": "A stack is periodic, with two abrupt interfaces on SiGe₃(001), and has no native oxide, interlayer, hydrogen or fixed charge. The insulator has just enough extra anions to take the electrons of the faces' cut bonds. The channel is an unstrained, ordered cell of eight atoms, and not a random alloy. The insulator was melted and quenched between the faces by the learned potential PET-MAD, with every mass set to 25 u, under restraints that keep the channel whole, its back bonds free of anions, the anions apart and the film unpolarised. Then r²SCAN relaxed it for up to about eight steps at one k-point, with the channel's inner planes held, and lined up the two sides by the potentials at their atoms. The insulator's edges are medians over 6 cells of the glass alone, which PET-MAD quenched and r²SCAN relaxed. They are from PBE0 with 1/ε∞ of exact exchange, in one snapshot of PET-MAD's zero-point and 300 K vibrations. The channel's edges are HSE06's at r²SCAN's lattice, with the valence edge raised as spin–orbit coupling raises r²SCAN's. The code is our DFT code, but for the channel's lattice and spin–orbit shift and the glass's ε∞, which are VASP's.", "check_against_measurements": {"summary": "This method failed its check, against internal photoemission from one group on 12 channels and photoemission from seven groups on silicon. Between channels, a change in the insulator's conduction edge over the channel's valence edge was 0.68 eV off (root mean square), where 0.5 was allowed and predicting no change gives 0.70. A change of insulator was 0.69 eV off for electrons, against 0.64, and 0.87 for holes, against 0.92. Without silica, both were about twice as far off as predicting no change. Against internal photoemission, the conduction edges of insulators other than silica lay 0.5 eV too low on silicon, on average, and 0.5 eV too high on germanium. Barriers for holes were 0.7 eV too high on average, and Al₂O₃'s and HfO₂'s on silicon 0.9 to 2.3 eV too high. Nine of the alloy channels weren't compared, SiGe among them. The channel's gap, which the barrier for electrons subtracts, is unchecked, as are the density, the permittivity and the bonds.", "properties": {}}, "caveats": ["The potential feels no long-range field, and it sets where the ions near the interface end up, and so the interface's dipole. Melting eight pairs again in r²SCAN moved their mean barriers by up to 0.7 eV, and the standard errors leave that out.", "A stack has a gap if r²SCAN gives it over 0.3 eV at its one k-point. The others are averaged in, and the mean is unsound if they are the majority.", "By our own rule, a cell is partly crystallised if its cations' strongest Bragg peak is over half a perfect crystal's. Glassy ones have 0.15 to 0.4 of it, and some lie between.", "The hybrid's gaps of these glasses can miss those of real films by about 2 eV either way. Silica's is 9.9 eV against a measured 8.9 (Afanas'ev and Stesmans, 2000)."], "this_stack": {"electron_barrier_ev": 1.818, "hole_barrier_ev": 3.119, "r2scan_gap_at_one_k_point_ev": 1.227}, "mean_of_all_stacks": {"electron_barrier_ev": 1.61, "hole_barrier_ev": 3.33, "percent_with_a_gap": 90.0}, "partly_crystallised": false, "strongest_bragg_peak_of_the_cations": 0.253, "mean_atom_of_the_channel_faces": {"bonds_to_insulator_anions": 2.0, "bonds_to_insulator_cations": 0.0, "bonds_along_the_face": 0.0, "share_with_under_four_bonds": 0.0}, "largest_force_left_ev_angstrom": 0.336, "quench_ps": 13.8, "structure_from_learned_potential": {"lattice_angstrom": [[11.229, 0.0, 0.0], [0.0, 11.229, 0.0], [0.0, 0.0, 32.531]], "sites_fractional": [["Ge", 0.0314, 0.0272, 0.4265], ["Ge", 0.2448, 0.2261, 0.4254], ["Ge", 0.9959, 0.4683, 0.4322], ["Ge", 0.2551, 0.788, 0.4353], ["Ge", 0.4782, 0.9845, 0.43], ["Ge", 0.7719, 0.279, 0.437], ["Ge", 0.5297, 0.5163, 0.4271], ["Ge", 0.7446, 0.7249, 0.4343], ["Ge", 0.3756, 0.1134, 0.382], ["Ge", 0.3656, 0.629, 0.3933], ["Ge", 0.8714, 0.1286, 0.3907], ["Ge", 0.8761, 0.611, 0.3892], ["Si", 0.1293, 0.3676, 0.386], ["Si", 0.1313, 0.8834, 0.3842], ["Si", 0.6403, 0.3782, 0.3862], ["Si", 0.6297, 0.8718, 0.3927], ["Si", 0.2494, 0.9978, 0.3413], ["Si", 0.2494, 0.5008, 0.3472], ["Si", 0.7472, 0.9983, 0.3486], ["Si", 0.7539, 0.4995, 0.3435], ["Ge", 0.9981, 0.2496, 0.3451], ["Ge", 0.0003, 0.7489, 0.3475], ["Ge", 0.5051, 0.2526, 0.346], ["Ge", 0.5003, 0.7505, 0.3484], ["Ge", 0.1264, 0.1236, 0.302], ["Ge", 0.3736, 0.3764, 0.302], ["Ge", 0.1264, 0.6236, 0.302], ["Ge", 0.3736, 0.8764, 0.302], ["Ge", 0.6264, 0.1236, 0.302], ["Ge", 0.8736, 0.3764, 0.302], ["Ge", 0.6264, 0.6236, 0.302], ["Ge", 0.8736, 0.8764, 0.302], ["Ge", 0.0014, 0.9986, 0.2579], ["Ge", 0.2486, 0.2514, 0.2579], ["Ge", 0.0014, 0.4986, 0.2579], ["Ge", 0.2486, 0.7514, 0.2579], ["Ge", 0.5014, 0.9986, 0.2579], ["Ge", 0.7486, 0.2514, 0.2579], ["Ge", 0.5014, 0.4986, 0.2579], ["Ge", 0.7486, 0.7514, 0.2579], ["Ge", 0.3736, 0.1236, 0.2148], ["Ge", 0.3736, 0.6236, 0.2148], ["Ge", 0.8736, 0.1236, 0.2148], ["Ge", 0.8736, 0.6236, 0.2148], ["Si", 0.1264, 0.3764, 0.2148], ["Si", 0.1264, 0.8764, 0.2148], ["Si", 0.6264, 0.3764, 0.2148], ["Si", 0.6264, 0.8764, 0.2148], ["Si", 0.2486, 0.9986, 0.1726], ["Si", 0.2486, 0.4986, 0.1726], ["Si", 0.7486, 0.9986, 0.1726], ["Si", 0.7486, 0.4986, 0.1726], ["Ge", 0.0014, 0.2514, 0.1726], ["Ge", 0.0014, 0.7514, 0.1726], ["Ge", 0.5014, 0.2514, 0.1726], ["Ge", 0.5014, 0.7514, 0.1726], ["Ge", 0.1264, 0.1236, 0.1294], ["Ge", 0.3736, 0.3764, 0.1294], ["Ge", 0.1264, 0.6236, 0.1294], ["Ge", 0.3736, 0.8764, 0.1294], ["Ge", 0.6264, 0.1236, 0.1294], ["Ge", 0.8736, 0.3764, 0.1294], ["Ge", 0.6264, 0.6236, 0.1294], ["Ge", 0.8736, 0.8764, 0.1294], ["Ge", 0.0087, 0.9937, 0.0859], ["Ge", 0.2479, 0.2507, 0.0862], ["Ge", 0.9981, 0.5018, 0.0859], ["Ge", 0.2521, 0.7503, 0.0852], ["Ge", 0.5005, 0.9996, 0.0841], ["Ge", 0.7491, 0.2508, 0.0852], ["Ge", 0.5049, 0.5013, 0.0835], ["Ge", 0.75, 0.7454, 0.0828], ["Ge", 0.3656, 0.1241, 0.0423], ["Ge", 0.3779, 0.6291, 0.041], ["Ge", 0.8795, 0.1184, 0.0462], ["Ge", 0.8738, 0.6127, 0.038], ["Si", 0.1283, 0.3811, 0.0466], ["Si", 0.1333, 0.8731, 0.0414], ["Si", 0.635, 0.3821, 0.0409], ["Si", 0.6296, 0.8775, 0.0414], ["Si", 0.2682, 0.9801, 0.9988], ["Si", 0.2416, 0.5076, 0.0049], ["Si", 0.7822, 0.976, 0.0052], ["Si", 0.7835, 0.4607, 0.9939], ["Ge", 0.9949, 0.2593, 0.0062], ["Ge", 0.0001, 0.7535, 0.9986], ["Ge", 0.5127, 0.2411, 0.0051], ["Ge", 0.4861, 0.7761, 0.9957], ["O", 0.3714, 0.8852, 0.4526], ["Hf", 0.5759, 0.8663, 0.6806], ["Ta", 0.8503, 0.4358, 0.729], ["Hf", 0.2946, 0.0099, 0.8155], ["O", 0.3066, 0.322, 0.6405], ["O", 0.8085, 0.0148, 0.7939], ["O", 0.8746, 0.8646, 0.8545], ["O", 0.2244, 0.031, 0.8762], ["Hf", 0.3491, 0.3547, 0.5782], ["Hf", 0.1964, 0.5845, 0.5125], ["O", 0.5976, 0.7173, 0.5448], ["O", 0.0173, 0.9445, 0.5472], ["O", 0.4633, 0.2601, 0.5456], ["O", 0.8041, 0.1101, 0.6384], ["O", 0.5293, 0.75, 0.9438], ["Hf", 0.1154, 0.5066, 0.6679], ["O", 0.7642, 0.6407, 0.609], ["O", 0.0844, 0.6795, 0.5479], ["O", 0.0927, 0.4595, 0.8251], ["O", 0.6084, 0.8674, 0.6218], ["O", 0.0229, 0.1067, 0.6287], ["O", 0.7756, 0.0158, 0.9567], ["O", 0.217, 0.8551, 0.7263], ["O", 0.4165, 0.31, 0.7279], ["O", 0.6793, 0.4719, 0.5399], ["O", 0.4684, 0.5704, 0.7108], ["Hf", 0.5271, 0.5807, 0.5183], ["O", 0.3825, 0.1785, 0.8245], ["O", 0.2998, 0.5515, 0.6559], ["Hf", 0.4584, 0.7643, 0.7991], ["O", 0.5702, 0.5943, 0.7878], ["O", 0.8597, 0.3837, 0.8673], ["Hf", 0.6438, 0.4992, 0.6017], ["O", 0.2529, 0.0847, 0.6684], ["Ta", 0.3296, 0.2719, 0.7739], ["O", 0.9785, 0.5938, 0.6373], ["Hf", 0.4125, 0.422, 0.6791], ["O", 0.8843, 0.3899, 0.7821], ["O", 0.3522, 0.4393, 0.8042], ["O", 0.7027, 0.9552, 0.8938], ["O", 0.0576, 0.2344, 0.8713], ["O", 0.8877, 0.2115, 0.5647], ["O", 0.8626, 0.8812, 0.6184], ["O", 0.2321, 0.4501, 0.5505], ["O", 0.2734, 0.7616, 0.9242], ["O", 0.3306, 0.4167, 0.9804], ["Hf", 0.7098, 0.8212, 0.5753], ["Ta", 0.8314, 0.5381, 0.8947], ["O", 0.853, 0.7498, 0.4704], ["O", 0.6556, 0.2116, 0.8899], ["O", 0.1525, 0.5931, 0.9797], ["Ta", 0.9798, 0.3366, 0.8307], ["O", 0.2356, 0.198, 0.5811], ["O", 0.0985, 0.5165, 0.4685], ["O", 0.9574, 0.8462, 0.7767], ["O", 0.1785, 0.3299, 0.7712], ["Hf", 0.602, 0.7128, 0.8905], ["O", 0.9788, 0.0428, 0.7228], ["Hf", 0.9915, 0.8174, 0.5064], ["O", 0.8795, 0.3549, 0.9884], ["O", 0.1241, 0.9884, 0.8012], ["O", 0.7803, 0.3804, 0.6018], ["O", 0.2375, 0.4936, 0.7253], ["Hf", 0.331, 0.9183, 0.9094], ["Ta", 0.2053, 0.5168, 0.7812], ["O", 0.4758, 0.0201, 0.9161], ["O", 0.3209, 0.6618, 0.7729], ["Hf", 0.9403, 0.612, 0.5764], ["Hf", 0.3411, 0.9864, 0.7124], ["Hf", 0.9767, 0.7285, 0.8259], ["Hf", 0.8898, 0.2637, 0.6319], ["O", 0.8861, 0.3753, 0.4605], ["O", 0.8471, 0.3151, 0.6891], ["O", 0.6446, 0.6807, 0.6751], ["Hf", 0.6194, 0.0961, 0.9342], ["O", 0.1588, 0.7578, 0.4778], ["O", 0.9733, 0.9526, 0.4675], ["O", 0.6248, 0.8043, 0.8319], ["O", 0.2175, 0.016, 0.9536], ["O", 0.9681, 0.8187, 0.6836], ["O", 0.6227, 0.6274, 0.4555], ["Hf", 0.0655, 0.7801, 0.7321], ["O", 0.1071, 0.7174, 0.8628], ["O", 0.4907, 0.266, 0.9511], ["O", 0.528, 0.0873, 0.4668], ["O", 0.8175, 0.6176, 0.7193], ["O", 0.859, 0.611, 0.8413], ["O", 0.29, 0.1138, 0.757], ["Hf", 0.1511, 0.6397, 0.9165], ["Hf", 0.5135, 0.4949, 0.8348], ["Hf", 0.8724, 0.8795, 0.9215], ["O", 0.5931, 0.333, 0.811], ["O", 0.3414, 0.2717, 0.4643], ["O", 0.6765, 0.4491, 0.7312], ["Hf", 0.8256, 0.7163, 0.665], ["O", 0.3806, 0.8951, 0.9839], ["O", 0.7564, 0.8819, 0.6929], ["Ta", 0.6247, 0.6114, 0.7304], ["O", 0.9391, 0.4695, 0.5423], ["O", 0.5536, 0.4147, 0.6448], ["O", 0.6168, 0.1222, 0.9956], ["O", 0.7526, 0.9738, 0.5497], ["Ta", 0.9733, 0.0315, 0.7797], ["O", 0.8741, 0.8645, 0.9916], ["O", 0.4756, 0.4987, 0.5725], ["O", 0.7023, 0.2655, 0.4869], ["O", 0.9821, 0.5482, 0.9137], ["O", 0.6428, 0.544, 0.8767], ["O", 0.4551, 0.6556, 0.8541], ["O", 0.3975, 0.8189, 0.6809], ["O", 0.5062, 0.0186, 0.6988], ["O", 0.3644, 0.6249, 0.5015], ["O", 0.1338, 0.133, 0.4476], ["Ta", 0.548, 0.2174, 0.8462], ["O", 0.2548, 0.2376, 0.9174], ["Ta", 0.1094, 0.1254, 0.912], ["O", 0.0822, 0.6458, 0.7769], ["Hf", 0.8961, 0.0289, 0.5768], ["O", 0.0144, 0.7678, 0.9436], ["O", 0.5146, 0.4343, 0.4743], ["O", 0.3785, 0.8785, 0.8485], ["Hf", 0.886, 0.9835, 0.6719], ["O", 0.2649, 0.4953, 0.9058], ["O", 0.1418, 0.6713, 0.6904], ["O", 0.3916, 0.9157, 0.773], ["O", 0.7487, 0.5031, 0.9486], ["O", 0.0512, 0.2003, 0.9604], ["Hf", 0.3154, 0.6805, 0.7055], ["Hf", 0.8142, 0.353, 0.5347], ["O", 0.0668, 0.3333, 0.6415], ["Ta", 0.3519, 0.3618, 0.9238], ["O", 0.8655, 0.7468, 0.548], ["Hf", 0.5029, 0.2517, 0.4886], ["O", 0.974, 0.1878, 0.7995], ["O", 0.4597, 0.3544, 0.876], ["O", 0.5997, 0.063, 0.8275], ["O", 0.9898, 0.0087, 0.9095], ["Ta", 0.7195, 0.9419, 0.8365], ["O", 0.0074, 0.4771, 0.7138], ["Ta", 0.1765, 0.1905, 0.6328], ["O", 0.7753, 0.7172, 0.91], ["O", 0.5687, 0.7756, 0.7447]]}, "structure_after_r2scan": {"lattice_angstrom": [[11.229, 0.0, 0.0], [0.0, 11.229, 0.0], [0.0, 0.0, 32.531]], "sites_fractional": [["Ge", 0.0247, 0.0278, 0.4245], ["Ge", 0.2341, 0.2253, 0.4255], ["Ge", 0.9886, 0.4687, 0.4302], ["Ge", 0.2522, 0.7922, 0.434], ["Ge", 0.4731, 0.9867, 0.43], ["Ge", 0.7637, 0.2821, 0.4349], ["Ge", 0.5217, 0.52, 0.4261], ["Ge", 0.7369, 0.7263, 0.4335], ["Ge", 0.3696, 0.1152, 0.3826], ["Ge", 0.3591, 0.6308, 0.3933], ["Ge", 0.8656, 0.1302, 0.3902], ["Ge", 0.8713, 0.6148, 0.3892], ["Si", 0.1239, 0.368, 0.3857], ["Si", 0.1288, 0.8865, 0.3835], ["Si", 0.6337, 0.3828, 0.3855], ["Si", 0.6255, 0.8749, 0.3931], ["Si", 0.2489, 0.9978, 0.3406], ["Si", 0.247, 0.4997, 0.3466], ["Si", 0.745, 0.998, 0.3478], ["Si", 0.7535, 0.5, 0.3429], ["Ge", 0.9958, 0.2485, 0.3445], ["Ge", 1.0, 0.7495, 0.3466], ["Ge", 0.5021, 0.2513, 0.3456], ["Ge", 0.4987, 0.7506, 0.3484], ["Ge", 0.1264, 0.1236, 0.302], ["Ge", 0.3736, 0.3764, 0.302], ["Ge", 0.1264, 0.6236, 0.302], ["Ge", 0.3736, 0.8764, 0.302], ["Ge", 0.6264, 0.1236, 0.302], ["Ge", 0.8736, 0.3764, 0.302], ["Ge", 0.6264, 0.6236, 0.302], ["Ge", 0.8736, 0.8764, 0.302], ["Ge", 0.0014, 0.9986, 0.2579], ["Ge", 0.2486, 0.2514, 0.2579], ["Ge", 0.0014, 0.4986, 0.2579], ["Ge", 0.2486, 0.7514, 0.2579], ["Ge", 0.5014, 0.9986, 0.2579], ["Ge", 0.7486, 0.2514, 0.2579], ["Ge", 0.5014, 0.4986, 0.2579], ["Ge", 0.7486, 0.7514, 0.2579], ["Ge", 0.3736, 0.1236, 0.2148], ["Ge", 0.3736, 0.6236, 0.2148], ["Ge", 0.8736, 0.1236, 0.2148], ["Ge", 0.8736, 0.6236, 0.2148], ["Si", 0.1264, 0.3764, 0.2148], ["Si", 0.1264, 0.8764, 0.2148], ["Si", 0.6264, 0.3764, 0.2148], ["Si", 0.6264, 0.8764, 0.2148], ["Si", 0.2486, 0.9986, 0.1726], ["Si", 0.2486, 0.4986, 0.1726], ["Si", 0.7486, 0.9986, 0.1726], ["Si", 0.7486, 0.4986, 0.1726], ["Ge", 0.0014, 0.2514, 0.1726], ["Ge", 0.0014, 0.7514, 0.1726], ["Ge", 0.5014, 0.2514, 0.1726], ["Ge", 0.5014, 0.7514, 0.1726], ["Ge", 0.1264, 0.1236, 0.1294], ["Ge", 0.3736, 0.3764, 0.1294], ["Ge", 0.1264, 0.6236, 0.1294], ["Ge", 0.3736, 0.8764, 0.1294], ["Ge", 0.6264, 0.1236, 0.1294], ["Ge", 0.8736, 0.3764, 0.1294], ["Ge", 0.6264, 0.6236, 0.1294], ["Ge", 0.8736, 0.8764, 0.1294], ["Ge", 0.0037, 0.9977, 0.0853], ["Ge", 0.2475, 0.2517, 0.0864], ["Ge", 0.9969, 0.5027, 0.0859], ["Ge", 0.25, 0.7525, 0.086], ["Ge", 0.4985, 0.0017, 0.085], ["Ge", 0.7464, 0.2529, 0.0847], ["Ge", 0.5028, 0.5032, 0.0841], ["Ge", 0.7503, 0.7446, 0.0839], ["Ge", 0.3674, 0.1277, 0.0417], ["Ge", 0.3731, 0.6296, 0.0419], ["Ge", 0.8713, 0.1191, 0.0433], ["Ge", 0.8742, 0.6174, 0.0371], ["Si", 0.1262, 0.3812, 0.0465], ["Si", 0.1327, 0.8771, 0.0421], ["Si", 0.6324, 0.3872, 0.0402], ["Si", 0.6246, 0.8738, 0.0438], ["Si", 0.2677, 0.9834, 0.0002], ["Si", 0.2377, 0.5099, 0.0049], ["Si", 0.7721, 0.9677, 0.0056], ["Si", 0.7811, 0.4674, 0.9937], ["Ge", 0.99, 0.2644, 0.0066], ["Ge", 0.0012, 0.7599, 0.9993], ["Ge", 0.5152, 0.2435, 0.0045], ["Ge", 0.481, 0.7763, 0.9984], ["O", 0.3687, 0.8854, 0.4531], ["Hf", 0.5645, 0.8847, 0.6878], ["Ta", 0.8543, 0.4582, 0.7266], ["Hf", 0.2834, 0.0201, 0.8167], ["O", 0.2755, 0.3523, 0.6424], ["O", 0.8036, 0.013, 0.7909], ["O", 0.8712, 0.8658, 0.8541], ["O", 0.222, 0.0401, 0.8777], ["Hf", 0.3342, 0.3623, 0.5769], ["Hf", 0.1868, 0.5914, 0.5091], ["O", 0.5949, 0.6909, 0.5567], ["O", 0.9983, 0.9563, 0.5431], ["O", 0.4471, 0.2637, 0.5448], ["O", 0.795, 0.1279, 0.6399], ["O", 0.5236, 0.7398, 0.9475], ["Hf", 0.131, 0.497, 0.6628], ["O", 0.7696, 0.6464, 0.6129], ["O", 0.0701, 0.684, 0.5426], ["O", 0.0944, 0.4624, 0.8273], ["O", 0.6225, 0.8581, 0.6296], ["O", 0.0149, 0.094, 0.6264], ["O", 0.738, 0.9752, 0.9566], ["O", 0.1927, 0.8532, 0.7253], ["O", 0.4079, 0.3133, 0.7258], ["O", 0.6629, 0.4716, 0.5364], ["O", 0.4619, 0.5757, 0.7163], ["Hf", 0.5149, 0.5835, 0.516], ["O", 0.3768, 0.1871, 0.823], ["O", 0.3109, 0.5721, 0.6568], ["Hf", 0.4471, 0.7766, 0.803], ["O", 0.5604, 0.6139, 0.7917], ["O", 0.856, 0.3904, 0.8648], ["Hf", 0.6304, 0.5225, 0.5967], ["O", 0.2371, 0.097, 0.6711], ["Ta", 0.3208, 0.2785, 0.7722], ["O", 0.0259, 0.565, 0.6218], ["Hf", 0.4093, 0.4355, 0.6791], ["O", 0.8954, 0.4058, 0.779], ["O", 0.3477, 0.4422, 0.803], ["O", 0.7415, 0.0169, 0.8882], ["O", 0.0478, 0.2353, 0.8705], ["O", 0.8721, 0.2214, 0.5648], ["O", 0.8474, 0.8974, 0.6173], ["O", 0.2211, 0.4547, 0.5473], ["O", 0.2663, 0.7687, 0.9236], ["O", 0.3296, 0.4215, 0.9806], ["Hf", 0.706, 0.8256, 0.5762], ["Ta", 0.8262, 0.5433, 0.8931], ["O", 0.8374, 0.7447, 0.473], ["O", 0.6425, 0.2273, 0.8894], ["O", 0.1502, 0.596, 0.9792], ["Ta", 0.9768, 0.3423, 0.8287], ["O", 0.2282, 0.2041, 0.5835], ["O", 0.0931, 0.5161, 0.4662], ["O", 0.9582, 0.8513, 0.7742], ["O", 0.169, 0.3377, 0.771], ["Hf", 0.5921, 0.7107, 0.8931], ["O", 0.9765, 0.0582, 0.7212], ["Hf", 0.9787, 0.8203, 0.5049], ["O", 0.8768, 0.3617, 0.9882], ["O", 0.1129, 0.997, 0.8044], ["O", 0.7684, 0.4011, 0.5985], ["O", 0.2393, 0.5, 0.7257], ["Hf", 0.3266, 0.9248, 0.911], ["Ta", 0.1991, 0.5227, 0.7814], ["O", 0.4862, 0.0071, 0.9155], ["O", 0.3109, 0.6691, 0.7761], ["Hf", 0.9337, 0.61, 0.5737], ["Hf", 0.3189, 0.9902, 0.7141], ["Hf", 0.9732, 0.7361, 0.8244], ["Hf", 0.8685, 0.2837, 0.6304], ["O", 0.8781, 0.3768, 0.4585], ["O", 0.8246, 0.3437, 0.6861], ["O", 0.6261, 0.6972, 0.6812], ["Hf", 0.6195, 0.1013, 0.9321], ["O", 0.1506, 0.7608, 0.475], ["O", 0.9598, 0.9451, 0.4627], ["O", 0.611, 0.823, 0.841], ["O", 0.2179, 0.0241, 0.9551], ["O", 0.9529, 0.8295, 0.6797], ["O", 0.6105, 0.6332, 0.4555], ["Hf", 0.0435, 0.7679, 0.7268], ["O", 0.1026, 0.719, 0.8615], ["O", 0.4823, 0.2644, 0.9507], ["O", 0.5186, 0.089, 0.4677], ["O", 0.8249, 0.6386, 0.7159], ["O", 0.8547, 0.6194, 0.8407], ["O", 0.2728, 0.1198, 0.7581], ["Hf", 0.1464, 0.6437, 0.9158], ["Hf", 0.5023, 0.5023, 0.8355], ["Hf", 0.8709, 0.8816, 0.921], ["O", 0.5893, 0.3474, 0.8107], ["O", 0.33, 0.2719, 0.4647], ["O", 0.681, 0.4723, 0.7369], ["Hf", 0.7918, 0.7521, 0.6645], ["O", 0.3772, 0.8959, 0.9845], ["O", 0.7469, 0.9123, 0.6955], ["Ta", 0.6143, 0.6247, 0.7346], ["O", 0.9243, 0.4758, 0.5363], ["O", 0.5456, 0.4395, 0.6428], ["O", 0.6266, 0.133, 0.9932], ["O", 0.7329, 0.9803, 0.5504], ["Ta", 0.9683, 0.0368, 0.7778], ["O", 0.8811, 0.8737, 0.9928], ["O", 0.4586, 0.5, 0.5692], ["O", 0.6931, 0.2677, 0.4847], ["O", 0.9755, 0.5541, 0.9131], ["O", 0.6367, 0.546, 0.8764], ["O", 0.4438, 0.6607, 0.857], ["O", 0.3892, 0.829, 0.685], ["O", 0.4833, 0.0336, 0.7017], ["O", 0.3558, 0.6344, 0.4993], ["O", 0.124, 0.1317, 0.4481], ["Ta", 0.5431, 0.228, 0.8444], ["O", 0.2478, 0.2454, 0.917], ["Ta", 0.104, 0.1335, 0.9122], ["O", 0.0691, 0.642, 0.7751], ["Hf", 0.882, 0.0391, 0.5747], ["O", 0.0113, 0.7698, 0.944], ["O", 0.5018, 0.4372, 0.4731], ["O", 0.3679, 0.887, 0.8493], ["Hf", 0.886, 0.0019, 0.6705], ["O", 0.261, 0.5016, 0.9066], ["O", 0.1352, 0.6658, 0.6876], ["O", 0.3706, 0.9195, 0.7736], ["O", 0.7456, 0.5085, 0.948], ["O", 0.0465, 0.2096, 0.9599], ["Hf", 0.3039, 0.688, 0.7071], ["Hf", 0.8006, 0.3591, 0.5316], ["O", 0.0458, 0.3237, 0.6427], ["Ta", 0.3477, 0.3668, 0.9241], ["O", 0.8565, 0.757, 0.55], ["Hf", 0.4909, 0.2536, 0.4882], ["O", 0.9619, 0.1926, 0.7983], ["O", 0.4502, 0.3613, 0.8753], ["O", 0.5962, 0.0746, 0.8253], ["O", 0.9893, 0.0117, 0.9131], ["Ta", 0.718, 0.9563, 0.8365], ["O", 0.0096, 0.4794, 0.707], ["Ta", 0.1568, 0.1911, 0.6332], ["O", 0.7669, 0.7251, 0.9098], ["O", 0.5649, 0.7964, 0.7494]]}, "definitions": "The barrier for holes is the channel's valence edge less the insulator's, and that for electrons is the insulator's conduction edge less the channel's. By our own rule, the glass's valence edge passes over one filled level for every 20 anions, which in oxides usually puts it 0.2 to 0.7 eV under the highest, and with nitrogen can put it further. Its conduction edge passes over up to as many empty levels that are spread over fewer than ten atoms.", "run_times": ["r²SCAN and HSE06 on the channel's crystal in our DFT code (8 atoms): 227 s on 16 vCPUs (AMD EPYC).", "melt, quench and vibrations of the glass with PET-MAD, 6 runs (104 atoms): 1,465 to 3,469 s each on 4 vCPUs (AMD EPYC, Intel Xeon).", "r²SCAN relaxation of the glass in our DFT code, 6 runs (104 atoms): 164 to 480 s each on 16 vCPUs (AMD EPYC).", "levels of the glass in our DFT code, once with HSE06 and twice with dielectric-dependent PBE0, 6 runs (104 atoms): 425 to 805 s each on 16 vCPUs (AMD EPYC, Intel Xeon).", "melt and quench of the insulator on the channel with PET-MAD, 10 runs (230 atoms): 568 to 1,726 s each on 16 vCPUs (AMD EPYC, Intel Xeon).", "r²SCAN relaxation of the stack in our DFT code, 10 runs (230 atoms): 247 to 760 s each on 16 vCPUs (Intel Xeon)."]}